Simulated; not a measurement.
{"material": "amorphous Ti₀.₉Sc₀.₁O₁.₉₅ on 4H-SiC", "family": "amorphous insulators on GaN and silicon carbide", "design": {"channel": "4H-SiC", "host": "Ti", "guest": "Sc", "share": 0.1, "nitrogen": 0}, "what": "one periodic stack of amorphous Ti₀.₉Sc₀.₁O₁.₉₅ and 4H-SiC(0001), with two interfaces", "formula": "Sc4Ti31C120H24O80Si120", "method": "Quenched from the melt with the learned potential PET-MAD, and partly relaxed in r²SCAN with the channel's inner planes held. The barriers use this stack's line-up, HSE06 edges for the channel, and dielectric-dependent PBE0 edges for the vibrating glass. The channel is two mirrored halves, whose backs are capped with hydrogen and face each other across a gap.", "check_against_measurements": {"summary": "Barriers for holes were compared with 18 photoemission values from three groups, mostly of simple oxides on GaN. A change of insulator within one group's values was 0.63 eV off, against 1.03 eV for predicting no change, but among the metal oxides alone it was hardly better than predicting no change. Barriers for electrons failed the same check (1.6 eV off, no better than no change), and oxynitrides, the interface's own dipole and the other properties are unchecked.", "properties": {"barrier for holes": {"bar": "missed, with an error in a change of 0.63 eV, where 0.5 was allowed and predicting no change gives 1.03", "least_change_taken_as_resolved": "0.65 eV"}}, "failed": {"barrier for electrons": "an error in a change of 1.63 eV, against a bar of 0.50 and 1.60 for predicting no change"}}, "known_limit": "Against 12 measured cases on GaN and SiC, ten of this method's conduction edges were within about 0.8 eV, as often high as low. MgO's was about 3 eV too low, and that of an oxide of Al and Ti 1.5 eV too high. So a change in the barrier for electrons between insulators was no better than predicting none.", "caveats": ["By our own rule, a cell is partly crystallised if its cations' strongest Bragg peak is over half a perfect crystal's. Glassy ones have 0.15 to 0.4 of it, and some lie between.", "The hybrid's gaps of these glasses can miss those of real films by about 2 eV either way. Silica's is 9.9 eV against a measured 8.9 (Afanas'ev and Stesmans, 2000), and MgO's barriers on GaN are 2.3 eV for holes and 0.1 for electrons, against a measured 1.2 and 2.8 (Supardan and colleagues, 2019)."], "quench_ps": 14.1, "partly_crystallised": false, "strongest_bragg_peak_of_the_cations": 0.254, "barriers_ev": {"electrons": -0.505, "holes": 2.135}, "r2scan_gap_at_one_k_point_ev": 1.638, "largest_force_left_ev_angstrom": 0.144, "structure_from_learned_potential": {"lattice_angstrom": [[9.228, 5.328, 0.0], [-9.228, 5.328, 0.0], [0.0, 0.0, 44.775]], "sites_fractional": [["Si", 0.9943, 0.4971, 0.6117], ["Si", 0.1657, 0.8345, 0.612], ["Si", 0.0027, 0.0058, 0.6135], ["Si", 0.1616, 0.3381, 0.6113], ["Si", 0.3333, 0.67, 0.6124], ["Si", 0.3304, 0.1731, 0.6137], ["Si", 0.4974, 0.5031, 0.6121], ["Si", 0.6649, 0.8379, 0.6111], ["Si", 0.4985, 0.0017, 0.6115], ["Si", 0.6654, 0.3377, 0.6126], ["Si", 0.833, 0.6627, 0.6142], ["Si", 0.8311, 0.1697, 0.6102], ["C", 0.1641, 0.6667, 0.5987], ["C", 0.3322, 0.0047, 0.5989], ["C", 0.166, 0.1706, 0.5982], ["C", 0.332, 0.5029, 0.5978], ["C", 0.4983, 0.8365, 0.597], ["C", 0.4978, 0.3357, 0.5986], ["C", 0.6674, 0.6694, 0.5993], ["C", 0.8347, 0.0026, 0.5982], ["C", 0.6633, 0.1689, 0.598], ["C", 0.8309, 0.5001, 0.5972], ["C", 0.9982, 0.835, 0.5997], ["C", 0.9959, 0.3341, 0.5963], ["Si", 0.1661, 0.6665, 0.5562], ["Si", 0.3332, 0.0012, 0.5563], ["Si", 0.1667, 0.1672, 0.5561], ["Si", 0.3332, 0.5005, 0.5559], ["Si", 0.4995, 0.8338, 0.5555], ["Si", 0.4994, 0.3335, 0.5563], ["Si", 0.667, 0.6669, 0.5565], ["Si", 0.8341, 0.0004, 0.5559], ["Si", 0.666, 0.1672, 0.5558], ["Si", 0.8328, 0.5, 0.5558], ["Si", 0.9993, 0.8334, 0.5567], ["Si", 0.9992, 0.3335, 0.5552], ["C", 0.1667, 0.5, 0.5419], ["C", 0.3333, 0.8333, 0.5419], ["C", 0.1667, 1.0, 0.5419], ["C", 0.3333, 0.3333, 0.5419], ["C", 0.5, 0.6667, 0.5419], ["C", 0.5, 0.1667, 0.5419], ["C", 0.6667, 0.5, 0.5419], ["C", 0.8333, 0.8333, 0.5419], ["C", 0.6667, 1.0, 0.5419], ["C", 0.8333, 0.3333, 0.5419], ["C", 0.0, 0.6667, 0.5419], ["C", 0.0, 0.1667, 0.5419], ["Si", 0.1667, 0.5, 0.4996], ["Si", 0.3333, 0.8333, 0.4996], ["Si", 0.1667, 1.0, 0.4996], ["Si", 0.3333, 0.3333, 0.4996], ["Si", 0.5, 0.6667, 0.4996], ["Si", 0.5, 0.1667, 0.4996], ["Si", 0.6667, 0.5, 0.4996], ["Si", 0.8333, 0.8333, 0.4996], ["Si", 0.6667, 1.0, 0.4996], ["Si", 0.8333, 0.3333, 0.4996], ["Si", 0.0, 0.6667, 0.4996], ["Si", 0.0, 0.1667, 0.4996], ["C", 0.1667, 0.6667, 0.4855], ["C", 0.3333, 0.0, 0.4855], ["C", 0.1667, 0.1667, 0.4855], ["C", 0.3333, 0.5, 0.4855], ["C", 0.5, 0.8333, 0.4855], ["C", 0.5, 0.3333, 0.4855], ["C", 0.6667, 0.6667, 0.4855], ["C", 0.8333, 0.0, 0.4855], ["C", 0.6667, 0.1667, 0.4855], ["C", 0.8333, 0.5, 0.4855], ["C", 0.0, 0.8333, 0.4855], ["C", 0.0, 0.3333, 0.4855], ["Si", 0.1667, 0.6667, 0.4433], ["Si", 0.3333, 0.0, 0.4433], ["Si", 0.1667, 0.1667, 0.4433], ["Si", 0.3333, 0.5, 0.4433], ["Si", 0.5, 0.8333, 0.4433], ["Si", 0.5, 0.3333, 0.4433], ["Si", 0.6667, 0.6667, 0.4433], ["Si", 0.8333, 0.0, 0.4433], ["Si", 0.6667, 0.1667, 0.4433], ["Si", 0.8333, 0.5, 0.4433], ["Si", 0.0, 0.8333, 0.4433], ["Si", 0.0, 0.3333, 0.4433], ["C", 1.0, 0.5, 0.4294], ["C", 0.1667, 0.8333, 0.4294], ["C", 0.0, 0.0, 0.4294], ["C", 0.1667, 0.3333, 0.4294], ["C", 0.3333, 0.6667, 0.4294], ["C", 0.3333, 0.1667, 0.4294], ["C", 0.5, 0.5, 0.4294], ["C", 0.6667, 0.8333, 0.4294], ["C", 0.5, 1.0, 0.4294], ["C", 0.6667, 0.3333, 0.4294], ["C", 0.8333, 0.6667, 0.4294], ["C", 0.8333, 0.1667, 0.4294], ["Si", 1.0, 0.5, 0.3871], ["Si", 0.1667, 0.8333, 0.3871], ["Si", 0.0, 0.0, 0.3871], ["Si", 0.1667, 0.3333, 0.3871], ["Si", 0.3333, 0.6667, 0.3871], ["Si", 0.3333, 0.1667, 0.3871], ["Si", 0.5, 0.5, 0.3871], ["Si", 0.6667, 0.8333, 0.3871], ["Si", 0.5, 1.0, 0.3871], ["Si", 0.6667, 0.3333, 0.3871], ["Si", 0.8333, 0.6667, 0.3871], ["Si", 0.8333, 0.1667, 0.3871], ["C", 0.1667, 0.6667, 0.373], ["C", 0.3333, 0.0, 0.373], ["C", 0.1667, 0.1667, 0.373], ["C", 0.3333, 0.5, 0.373], ["C", 0.5, 0.8333, 0.373], ["C", 0.5, 0.3333, 0.373], ["C", 0.6667, 0.6667, 0.373], ["C", 0.8333, 0.0, 0.373], ["C", 0.6667, 0.1667, 0.373], ["C", 0.8333, 0.5, 0.373], ["C", 0.0, 0.8333, 0.373], ["C", 0.0, 0.3333, 0.373], ["H", 0.1667, 0.6667, 0.3491], ["H", 0.3333, 0.0, 0.3491], ["H", 0.1667, 0.1667, 0.3491], ["H", 0.3333, 0.5, 0.3491], ["H", 0.5, 0.8333, 0.3491], ["H", 0.5, 0.3333, 0.3491], ["H", 0.6667, 0.6667, 0.3491], ["H", 0.8333, 0.0, 0.3491], ["H", 0.6667, 0.1667, 0.3491], ["H", 0.8333, 0.5, 0.3491], ["H", 0.0, 0.8333, 0.3491], ["H", 0.0, 0.3333, 0.3491], ["Si", 0.0002, 0.5016, 0.0015], ["Si", 0.1688, 0.8362, 0.0009], ["Si", 0.0047, 0.0072, 0.999], ["Si", 0.1658, 0.3351, 0.0004], ["Si", 0.3372, 0.6725, 0.9988], ["Si", 0.3307, 0.1668, 0.9988], ["Si", 0.501, 0.5065, 0.9986], ["Si", 0.6683, 0.8383, 0.9992], ["Si", 0.5012, 0.0015, 0.9999], ["Si", 0.6701, 0.3374, 0.0], ["Si", 0.8374, 0.6699, 0.0003], ["Si", 0.8343, 0.1707, 0.0011], ["C", 0.1688, 0.669, 0.0138], ["C", 0.3353, 0.0027, 0.0139], ["C", 0.1684, 0.1702, 0.0145], ["C", 0.3335, 0.5035, 0.0132], ["C", 0.5023, 0.8362, 0.0144], ["C", 0.5003, 0.3364, 0.0118], ["C", 0.6694, 0.6711, 0.0131], ["C", 0.8356, 0.0034, 0.0133], ["C", 0.6667, 0.1687, 0.0141], ["C", 0.8341, 0.5028, 0.0151], ["C", 0.0028, 0.839, 0.0138], ["C", 0.9999, 0.3352, 0.015], ["Si", 0.1674, 0.6671, 0.0561], ["Si", 0.3337, 0.0005, 0.0561], ["Si", 0.167, 0.1671, 0.0562], ["Si", 0.3335, 0.5008, 0.0557], ["Si", 0.5004, 0.8336, 0.0561], ["Si", 0.4998, 0.334, 0.0553], ["Si", 0.6669, 0.6675, 0.0557], ["Si", 0.8337, 0.0003, 0.0559], ["Si", 0.6665, 0.1668, 0.0563], ["Si", 0.8332, 0.5004, 0.0566], ["Si", 0.0006, 0.8347, 0.0561], ["Si", 0.9999, 0.3334, 0.0567], ["C", 0.1667, 0.5, 0.0702], ["C", 0.3333, 0.8333, 0.0702], ["C", 0.1667, 1.0, 0.0702], ["C", 0.3333, 0.3333, 0.0702], ["C", 0.5, 0.6667, 0.0702], ["C", 0.5, 0.1667, 0.0702], ["C", 0.6667, 0.5, 0.0702], ["C", 0.8333, 0.8333, 0.0702], ["C", 0.6667, 1.0, 0.0702], ["C", 0.8333, 0.3333, 0.0702], ["C", 0.0, 0.6667, 0.0702], ["C", 0.0, 0.1667, 0.0702], ["Si", 0.1667, 0.5, 0.1125], ["Si", 0.3333, 0.8333, 0.1125], ["Si", 0.1667, 1.0, 0.1125], ["Si", 0.3333, 0.3333, 0.1125], ["Si", 0.5, 0.6667, 0.1125], ["Si", 0.5, 0.1667, 0.1125], ["Si", 0.6667, 0.5, 0.1125], ["Si", 0.8333, 0.8333, 0.1125], ["Si", 0.6667, 1.0, 0.1125], ["Si", 0.8333, 0.3333, 0.1125], ["Si", 0.0, 0.6667, 0.1125], ["Si", 0.0, 0.1667, 0.1125], ["C", 0.1667, 0.6667, 0.1266], ["C", 0.3333, 0.0, 0.1266], ["C", 0.1667, 0.1667, 0.1266], ["C", 0.3333, 0.5, 0.1266], ["C", 0.5, 0.8333, 0.1266], ["C", 0.5, 0.3333, 0.1266], ["C", 0.6667, 0.6667, 0.1266], ["C", 0.8333, 0.0, 0.1266], ["C", 0.6667, 0.1667, 0.1266], ["C", 0.8333, 0.5, 0.1266], ["C", 0.0, 0.8333, 0.1266], ["C", 0.0, 0.3333, 0.1266], ["Si", 0.1667, 0.6667, 0.1687], ["Si", 0.3333, 0.0, 0.1687], ["Si", 0.1667, 0.1667, 0.1687], ["Si", 0.3333, 0.5, 0.1687], ["Si", 0.5, 0.8333, 0.1687], ["Si", 0.5, 0.3333, 0.1687], ["Si", 0.6667, 0.6667, 0.1687], ["Si", 0.8333, 0.0, 0.1687], ["Si", 0.6667, 0.1667, 0.1687], ["Si", 0.8333, 0.5, 0.1687], ["Si", 0.0, 0.8333, 0.1687], ["Si", 0.0, 0.3333, 0.1687], ["C", 1.0, 0.5, 0.1826], ["C", 0.1667, 0.8333, 0.1826], ["C", 0.0, 0.0, 0.1826], ["C", 0.1667, 0.3333, 0.1826], ["C", 0.3333, 0.6667, 0.1826], ["C", 0.3333, 0.1667, 0.1826], ["C", 0.5, 0.5, 0.1826], ["C", 0.6667, 0.8333, 0.1826], ["C", 0.5, 1.0, 0.1826], ["C", 0.6667, 0.3333, 0.1826], ["C", 0.8333, 0.6667, 0.1826], ["C", 0.8333, 0.1667, 0.1826], ["Si", 1.0, 0.5, 0.2249], ["Si", 0.1667, 0.8333, 0.2249], ["Si", 0.0, 0.0, 0.2249], ["Si", 0.1667, 0.3333, 0.2249], ["Si", 0.3333, 0.6667, 0.2249], ["Si", 0.3333, 0.1667, 0.2249], ["Si", 0.5, 0.5, 0.2249], ["Si", 0.6667, 0.8333, 0.2249], ["Si", 0.5, 1.0, 0.2249], ["Si", 0.6667, 0.3333, 0.2249], ["Si", 0.8333, 0.6667, 0.2249], ["Si", 0.8333, 0.1667, 0.2249], ["C", 0.1667, 0.6667, 0.239], ["C", 0.3333, 0.0, 0.239], ["C", 0.1667, 0.1667, 0.239], ["C", 0.3333, 0.5, 0.239], ["C", 0.5, 0.8333, 0.239], ["C", 0.5, 0.3333, 0.239], ["C", 0.6667, 0.6667, 0.239], ["C", 0.8333, 0.0, 0.239], ["C", 0.6667, 0.1667, 0.239], ["C", 0.8333, 0.5, 0.239], ["C", 0.0, 0.8333, 0.239], ["C", 0.0, 0.3333, 0.239], ["H", 0.1667, 0.6667, 0.2629], ["H", 0.3333, 0.0, 0.2629], ["H", 0.1667, 0.1667, 0.2629], ["H", 0.3333, 0.5, 0.2629], ["H", 0.5, 0.8333, 0.2629], ["H", 0.5, 0.3333, 0.2629], ["H", 0.6667, 0.6667, 0.2629], ["H", 0.8333, 0.0, 0.2629], ["H", 0.6667, 0.1667, 0.2629], ["H", 0.8333, 0.5, 0.2629], ["H", 0.0, 0.8333, 0.2629], ["H", 0.0, 0.3333, 0.2629], ["Ti", 0.3268, 0.9195, 0.6752], ["O", 0.749, 0.757, 0.7413], ["O", 0.1469, 0.2695, 0.8276], ["O", 0.6617, 0.3465, 0.6491], ["Ti", 0.6766, 0.2405, 0.8758], ["O", 0.2947, 0.7833, 0.702], ["O", 0.977, 0.7133, 0.7916], ["Ti", 0.8521, 0.2837, 0.8098], ["Ti", 0.986, 0.2968, 0.6749], ["O", 0.7446, 0.3905, 0.8144], ["O", 0.0168, 0.0267, 0.9623], ["O", 0.1929, 0.6156, 0.7644], ["O", 0.1406, 0.3437, 0.6465], ["O", 0.3023, 0.5411, 0.7062], ["O", 0.6649, 0.8487, 0.9622], ["O", 0.4532, 0.2183, 0.808], ["Ti", 0.6725, 0.0039, 0.6743], ["O", 0.9888, 0.328, 0.9135], ["O", 0.4972, 0.5252, 0.8573], ["O", 0.5027, 0.9958, 0.9632], ["O", 0.6538, 0.6605, 0.909], ["O", 0.0219, 0.6036, 0.8624], ["O", 0.3277, 0.1853, 0.6509], ["O", 0.0118, 0.9839, 0.7124], ["O", 0.6449, 0.7962, 0.8006], ["O", 0.5144, 0.8577, 0.9174], ["Ti", 0.6652, 0.5773, 0.8749], ["O", 0.9892, 0.4943, 0.9651], ["Ti", 0.0982, 0.9, 0.7892], ["O", 0.6797, 0.9014, 0.8501], ["O", 0.1356, 0.1601, 0.911], ["O", 0.9256, 0.3909, 0.698], ["O", 0.1442, 0.3213, 0.9643], ["Ti", 0.8447, 0.4954, 0.6777], ["Ti", 0.3427, 0.4472, 0.7313], ["O", 0.8959, 0.5144, 0.9148], ["Ti", 0.6127, 0.0662, 0.744], ["O", 0.1748, 0.6893, 0.9172], ["Ti", 0.6817, 0.0069, 0.9349], ["O", 0.806, 0.7015, 0.8464], ["O", 0.3496, 0.6822, 0.6482], ["Sc", 0.0202, 0.2165, 0.8692], ["O", 0.5006, 0.9997, 0.6491], ["Sc", 0.9103, 0.5894, 0.8266], ["O", 0.7207, 0.2213, 0.7732], ["O", 0.4555, 0.5978, 0.758], ["O", 0.4841, 0.9577, 0.8138], ["Sc", 0.4761, 0.6551, 0.6768], ["O", 0.5027, 0.5316, 0.9626], ["O", 0.8391, 0.0428, 0.9161], ["Ti", 0.7092, 0.562, 0.7261], ["Sc", 0.4998, 0.353, 0.677], ["Ti", 0.5116, 0.8155, 0.8296], ["O", 0.1115, 0.2519, 0.697], ["Ti", 0.2025, 0.5023, 0.7934], ["O", 0.6711, 0.396, 0.7025], ["Ti", 0.5133, 0.6614, 0.9342], ["O", 0.6938, 0.3413, 0.9638], ["O", 0.975, 0.4735, 0.6477], ["O", 0.8344, 0.1759, 0.9636], ["O", 0.497, 0.1152, 0.8643], ["O", 0.5803, 0.062, 0.7045], ["Ti", 0.067, 0.5333, 0.8929], ["O", 0.839, 0.6384, 0.6498], ["Ti", 0.3507, 0.8519, 0.9347], ["Ti", 0.8301, 0.8848, 0.834], ["O", 0.6483, 0.4668, 0.7621], ["Ti", 0.0014, 0.6984, 0.9376], ["O", 0.8298, 0.2376, 0.852], ["O", 0.342, 0.268, 0.7165], ["O", 0.8437, 0.0951, 0.695], ["O", 0.1527, 0.4446, 0.869], ["O", 0.2141, 0.8917, 0.7542], ["Ti", 0.609, 0.309, 0.7828], ["O", 0.9158, 0.1747, 0.7927], ["O", 0.2056, 0.9397, 0.823], ["O", 0.4002, 0.7493, 0.8638], ["O", 0.0256, 0.8492, 0.918], ["O", 0.7461, 0.9955, 0.7497], ["O", 0.6349, 0.8416, 0.6997], ["O", 0.6828, 0.4127, 0.8757], ["O", 0.8842, 0.6321, 0.7079], ["Ti", 0.1389, 0.1102, 0.6831], ["O", 0.1826, 0.8425, 0.6486], ["Ti", 0.8248, 0.9376, 0.7189], ["O", 0.9573, 0.018, 0.8572], ["Ti", 0.1811, 0.0301, 0.9326], ["O", 0.3078, 0.1476, 0.9629], ["O", 0.2685, 0.0227, 0.6985], ["Ti", 0.0183, 0.1894, 0.9369], ["O", 0.4941, 0.5054, 0.6489], ["O", 0.1708, 0.8344, 0.9638], ["O", 0.0217, 0.0242, 0.6501], ["O", 0.8207, 0.1672, 0.647], ["O", 0.3513, 0.6097, 0.8173], ["Ti", 0.6054, 0.7787, 0.762], ["Ti", 0.2825, 0.7743, 0.7425], ["O", 0.018, 0.4582, 0.8091], ["Ti", 0.303, 0.1005, 0.7387], ["O", 0.6547, 0.8501, 0.6473], ["Ti", 0.0894, 0.1808, 0.7933], ["O", 0.4823, 0.1478, 0.7518], ["O", 0.6946, 0.1895, 0.9141], ["O", 0.9685, 0.9643, 0.7999], ["O", 0.3696, 0.5592, 0.9083], ["O", 0.3534, 0.6934, 0.9624], ["O", 0.3168, 0.9867, 0.9176], ["O", 0.5361, 0.5324, 0.7063], ["Ti", 0.3507, 0.563, 0.8675], ["O", 0.4766, 0.8703, 0.7545], ["Ti", 0.3999, 0.0555, 0.8288], ["Ti", 0.8385, 0.3554, 0.9397], ["O", 0.2001, 0.3587, 0.768], ["O", 0.1952, 0.1062, 0.7696], ["O", 0.8596, 0.6733, 0.9643]]}, "structure_after_r2scan": {"lattice_angstrom": [[9.228, 5.328, 0.0], [-9.228, 5.328, 0.0], [0.0, 0.0, 44.775]], "sites_fractional": [["Si", 0.9962, 0.4982, 0.6108], ["Si", 0.1646, 0.8298, 0.6116], ["Si", 0.0006, 0.9985, 0.612], ["Si", 0.1604, 0.3328, 0.612], ["Si", 0.3331, 0.6679, 0.6124], ["Si", 0.3296, 0.1655, 0.6135], ["Si", 0.4958, 0.4976, 0.6128], ["Si", 0.665, 0.8329, 0.6104], ["Si", 0.4985, 0.9969, 0.6119], ["Si", 0.6659, 0.3332, 0.6114], ["Si", 0.8302, 0.6571, 0.6145], ["Si", 0.8314, 0.1639, 0.6111], ["C", 0.1658, 0.6651, 0.598], ["C", 0.332, 0.9995, 0.5989], ["C", 0.1657, 0.1669, 0.5985], ["C", 0.3306, 0.4993, 0.5988], ["C", 0.4983, 0.8327, 0.5971], ["C", 0.4967, 0.3312, 0.5988], ["C", 0.6654, 0.6639, 0.5994], ["C", 0.8341, 0.9986, 0.5977], ["C", 0.6641, 0.1642, 0.5985], ["C", 0.8305, 0.4971, 0.5968], ["C", 0.9967, 0.8288, 0.5993], ["C", 0.9954, 0.331, 0.5973], ["Si", 0.1666, 0.6664, 0.5559], ["Si", 0.3333, 0.0002, 0.5562], ["Si", 0.1668, 0.1669, 0.5562], ["Si", 0.3328, 0.5, 0.5563], ["Si", 0.4993, 0.8331, 0.5555], ["Si", 0.499, 0.3329, 0.5562], ["Si", 0.6667, 0.6657, 0.5565], ["Si", 0.834, 0.9999, 0.5557], ["Si", 0.6662, 0.1661, 0.5559], ["Si", 0.8327, 0.4997, 0.5555], ["Si", 0.9989, 0.8318, 0.5564], ["Si", 0.9989, 0.3327, 0.5555], ["C", 0.1667, 0.5, 0.5419], ["C", 0.3333, 0.8333, 0.5419], ["C", 0.1667, 1.0, 0.5419], ["C", 0.3333, 0.3333, 0.5419], ["C", 0.5, 0.6667, 0.5419], ["C", 0.5, 0.1667, 0.5419], ["C", 0.6667, 0.5, 0.5419], ["C", 0.8333, 0.8333, 0.5419], ["C", 0.6667, 1.0, 0.5419], ["C", 0.8333, 0.3333, 0.5419], ["C", 0.0, 0.6667, 0.5419], ["C", 0.0, 0.1667, 0.5419], ["Si", 0.1667, 0.5, 0.4996], ["Si", 0.3333, 0.8333, 0.4996], ["Si", 0.1667, 1.0, 0.4996], ["Si", 0.3333, 0.3333, 0.4996], ["Si", 0.5, 0.6667, 0.4996], ["Si", 0.5, 0.1667, 0.4996], ["Si", 0.6667, 0.5, 0.4996], ["Si", 0.8333, 0.8333, 0.4996], ["Si", 0.6667, 1.0, 0.4996], ["Si", 0.8333, 0.3333, 0.4996], ["Si", 0.0, 0.6667, 0.4996], ["Si", 0.0, 0.1667, 0.4996], ["C", 0.1667, 0.6667, 0.4855], ["C", 0.3333, 0.0, 0.4855], ["C", 0.1667, 0.1667, 0.4855], ["C", 0.3333, 0.5, 0.4855], ["C", 0.5, 0.8333, 0.4855], ["C", 0.5, 0.3333, 0.4855], ["C", 0.6667, 0.6667, 0.4855], ["C", 0.8333, 0.0, 0.4855], ["C", 0.6667, 0.1667, 0.4855], ["C", 0.8333, 0.5, 0.4855], ["C", 0.0, 0.8333, 0.4855], ["C", 0.0, 0.3333, 0.4855], ["Si", 0.1667, 0.6667, 0.4433], ["Si", 0.3333, 0.0, 0.4433], ["Si", 0.1667, 0.1667, 0.4433], ["Si", 0.3333, 0.5, 0.4433], ["Si", 0.5, 0.8333, 0.4433], ["Si", 0.5, 0.3333, 0.4433], ["Si", 0.6667, 0.6667, 0.4433], ["Si", 0.8333, 0.0, 0.4433], ["Si", 0.6667, 0.1667, 0.4433], ["Si", 0.8333, 0.5, 0.4433], ["Si", 0.0, 0.8333, 0.4433], ["Si", 0.0, 0.3333, 0.4433], ["C", 1.0, 0.5, 0.4294], ["C", 0.1667, 0.8333, 0.4294], ["C", 0.0, 0.0, 0.4294], ["C", 0.1667, 0.3333, 0.4294], ["C", 0.3333, 0.6667, 0.4294], ["C", 0.3333, 0.1667, 0.4294], ["C", 0.5, 0.5, 0.4294], ["C", 0.6667, 0.8333, 0.4294], ["C", 0.5, 1.0, 0.4294], ["C", 0.6667, 0.3333, 0.4294], ["C", 0.8333, 0.6667, 0.4294], ["C", 0.8333, 0.1667, 0.4294], ["Si", 1.0, 0.5, 0.3871], ["Si", 0.1667, 0.8333, 0.3871], ["Si", 0.0, 0.0, 0.3871], ["Si", 0.1667, 0.3333, 0.3871], ["Si", 0.3333, 0.6667, 0.3871], ["Si", 0.3333, 0.1667, 0.3871], ["Si", 0.5, 0.5, 0.3871], ["Si", 0.6667, 0.8333, 0.3871], ["Si", 0.5, 1.0, 0.3871], ["Si", 0.6667, 0.3333, 0.3871], ["Si", 0.8333, 0.6667, 0.3871], ["Si", 0.8333, 0.1667, 0.3871], ["C", 0.1667, 0.6667, 0.373], ["C", 0.3333, 0.0, 0.373], ["C", 0.1667, 0.1667, 0.373], ["C", 0.3333, 0.5, 0.373], ["C", 0.5, 0.8333, 0.373], ["C", 0.5, 0.3333, 0.373], ["C", 0.6667, 0.6667, 0.373], ["C", 0.8333, 0.0, 0.373], ["C", 0.6667, 0.1667, 0.373], ["C", 0.8333, 0.5, 0.373], ["C", 0.0, 0.8333, 0.373], ["C", 0.0, 0.3333, 0.373], ["H", 0.1667, 0.6667, 0.3491], ["H", 0.3333, 0.0, 0.3491], ["H", 0.1667, 0.1667, 0.3491], ["H", 0.3333, 0.5, 0.3491], ["H", 0.5, 0.8333, 0.3491], ["H", 0.5, 0.3333, 0.3491], ["H", 0.6667, 0.6667, 0.3491], ["H", 0.8333, 0.0, 0.3491], ["H", 0.6667, 0.1667, 0.3491], ["H", 0.8333, 0.5, 0.3491], ["H", 0.0, 0.8333, 0.3491], ["H", 0.0, 0.3333, 0.3491], ["Si", 0.0007, 0.5002, 0.0017], ["Si", 0.1692, 0.8345, 0.0008], ["Si", 0.0044, 0.0046, 0.9995], ["Si", 0.1664, 0.3329, 0.0006], ["Si", 0.3373, 0.6705, 0.9992], ["Si", 0.3308, 0.1644, 0.9988], ["Si", 0.5013, 0.5041, 0.999], ["Si", 0.6683, 0.8353, 0.9994], ["Si", 0.5017, 0.9994, 0.9998], ["Si", 0.6707, 0.3354, 0.0], ["Si", 0.8382, 0.6677, 0.0001], ["Si", 0.8344, 0.1683, 0.0014], ["C", 0.169, 0.6677, 0.0138], ["C", 0.3358, 0.0009, 0.0137], ["C", 0.1689, 0.1683, 0.0146], ["C", 0.3338, 0.5016, 0.0132], ["C", 0.5027, 0.8345, 0.0144], ["C", 0.5006, 0.3344, 0.0117], ["C", 0.6701, 0.6689, 0.013], ["C", 0.8354, 0.0011, 0.0134], ["C", 0.6668, 0.1668, 0.014], ["C", 0.8343, 0.5011, 0.0151], ["C", 0.0031, 0.8369, 0.0137], ["C", 0.0006, 0.3338, 0.0148], ["Si", 0.1674, 0.6669, 0.0562], ["Si", 0.3337, 0.0001, 0.056], ["Si", 0.167, 0.1667, 0.0562], ["Si", 0.3333, 0.5004, 0.0558], ["Si", 0.5004, 0.8334, 0.0561], ["Si", 0.4998, 0.3334, 0.0553], ["Si", 0.6672, 0.6671, 0.0557], ["Si", 0.8336, 0.9999, 0.056], ["Si", 0.6664, 0.1664, 0.0562], ["Si", 0.8331, 0.5, 0.0566], ["Si", 0.0006, 0.8343, 0.0561], ["Si", 0.9999, 0.3332, 0.0566], ["C", 0.1667, 0.5, 0.0702], ["C", 0.3333, 0.8333, 0.0702], ["C", 0.1667, 1.0, 0.0702], ["C", 0.3333, 0.3333, 0.0702], ["C", 0.5, 0.6667, 0.0702], ["C", 0.5, 0.1667, 0.0702], ["C", 0.6667, 0.5, 0.0702], ["C", 0.8333, 0.8333, 0.0702], ["C", 0.6667, 1.0, 0.0702], ["C", 0.8333, 0.3333, 0.0702], ["C", 0.0, 0.6667, 0.0702], ["C", 0.0, 0.1667, 0.0702], ["Si", 0.1667, 0.5, 0.1125], ["Si", 0.3333, 0.8333, 0.1125], ["Si", 0.1667, 1.0, 0.1125], ["Si", 0.3333, 0.3333, 0.1125], ["Si", 0.5, 0.6667, 0.1125], ["Si", 0.5, 0.1667, 0.1125], ["Si", 0.6667, 0.5, 0.1125], ["Si", 0.8333, 0.8333, 0.1125], ["Si", 0.6667, 1.0, 0.1125], ["Si", 0.8333, 0.3333, 0.1125], ["Si", 0.0, 0.6667, 0.1125], ["Si", 0.0, 0.1667, 0.1125], ["C", 0.1667, 0.6667, 0.1266], ["C", 0.3333, 0.0, 0.1266], ["C", 0.1667, 0.1667, 0.1266], ["C", 0.3333, 0.5, 0.1266], ["C", 0.5, 0.8333, 0.1266], ["C", 0.5, 0.3333, 0.1266], ["C", 0.6667, 0.6667, 0.1266], ["C", 0.8333, 0.0, 0.1266], ["C", 0.6667, 0.1667, 0.1266], ["C", 0.8333, 0.5, 0.1266], ["C", 0.0, 0.8333, 0.1266], ["C", 0.0, 0.3333, 0.1266], ["Si", 0.1667, 0.6667, 0.1687], ["Si", 0.3333, 0.0, 0.1687], ["Si", 0.1667, 0.1667, 0.1687], ["Si", 0.3333, 0.5, 0.1687], ["Si", 0.5, 0.8333, 0.1687], ["Si", 0.5, 0.3333, 0.1687], ["Si", 0.6667, 0.6667, 0.1687], ["Si", 0.8333, 0.0, 0.1687], ["Si", 0.6667, 0.1667, 0.1687], ["Si", 0.8333, 0.5, 0.1687], ["Si", 0.0, 0.8333, 0.1687], ["Si", 0.0, 0.3333, 0.1687], ["C", 1.0, 0.5, 0.1826], ["C", 0.1667, 0.8333, 0.1826], ["C", 0.0, 0.0, 0.1826], ["C", 0.1667, 0.3333, 0.1826], ["C", 0.3333, 0.6667, 0.1826], ["C", 0.3333, 0.1667, 0.1826], ["C", 0.5, 0.5, 0.1826], ["C", 0.6667, 0.8333, 0.1826], ["C", 0.5, 1.0, 0.1826], ["C", 0.6667, 0.3333, 0.1826], ["C", 0.8333, 0.6667, 0.1826], ["C", 0.8333, 0.1667, 0.1826], ["Si", 1.0, 0.5, 0.2249], ["Si", 0.1667, 0.8333, 0.2249], ["Si", 0.0, 0.0, 0.2249], ["Si", 0.1667, 0.3333, 0.2249], ["Si", 0.3333, 0.6667, 0.2249], ["Si", 0.3333, 0.1667, 0.2249], ["Si", 0.5, 0.5, 0.2249], ["Si", 0.6667, 0.8333, 0.2249], ["Si", 0.5, 1.0, 0.2249], ["Si", 0.6667, 0.3333, 0.2249], ["Si", 0.8333, 0.6667, 0.2249], ["Si", 0.8333, 0.1667, 0.2249], ["C", 0.1667, 0.6667, 0.239], ["C", 0.3333, 0.0, 0.239], ["C", 0.1667, 0.1667, 0.239], ["C", 0.3333, 0.5, 0.239], ["C", 0.5, 0.8333, 0.239], ["C", 0.5, 0.3333, 0.239], ["C", 0.6667, 0.6667, 0.239], ["C", 0.8333, 0.0, 0.239], ["C", 0.6667, 0.1667, 0.239], ["C", 0.8333, 0.5, 0.239], ["C", 0.0, 0.8333, 0.239], ["C", 0.0, 0.3333, 0.239], ["H", 0.1667, 0.6667, 0.2629], ["H", 0.3333, 0.0, 0.2629], ["H", 0.1667, 0.1667, 0.2629], ["H", 0.3333, 0.5, 0.2629], ["H", 0.5, 0.8333, 0.2629], ["H", 0.5, 0.3333, 0.2629], ["H", 0.6667, 0.6667, 0.2629], ["H", 0.8333, 0.0, 0.2629], ["H", 0.6667, 0.1667, 0.2629], ["H", 0.8333, 0.5, 0.2629], ["H", 0.0, 0.8333, 0.2629], ["H", 0.0, 0.3333, 0.2629], ["Ti", 0.3271, 0.8666, 0.6727], ["O", 0.7445, 0.7034, 0.7421], ["O", 0.1714, 0.1981, 0.8302], ["O", 0.666, 0.3389, 0.6481], ["Ti", 0.7016, 0.23, 0.8745], ["O", 0.3257, 0.746, 0.7025], ["O", 0.9932, 0.6598, 0.797], ["Ti", 0.8711, 0.233, 0.8115], ["Ti", 0.9981, 0.2478, 0.6777], ["O", 0.7664, 0.341, 0.8151], ["O", 0.0148, 0.0212, 0.9626], ["O", 0.1941, 0.5677, 0.7636], ["O", 0.1371, 0.3349, 0.6478], ["O", 0.2881, 0.4786, 0.7069], ["O", 0.665, 0.8423, 0.9622], ["O", 0.4741, 0.1886, 0.8081], ["Ti", 0.6873, 0.9853, 0.6744], ["O", 0.9941, 0.327, 0.9165], ["O", 0.4965, 0.49, 0.8605], ["O", 0.5041, 0.9909, 0.963], ["O", 0.658, 0.6475, 0.9101], ["O", 0.0234, 0.557, 0.8614], ["O", 0.3267, 0.1657, 0.6509], ["O", 0.9975, 0.9091, 0.7075], ["O", 0.6489, 0.7556, 0.8011], ["O", 0.5176, 0.8515, 0.9173], ["Ti", 0.6698, 0.5595, 0.8764], ["O", 0.9928, 0.4955, 0.9652], ["Ti", 0.1141, 0.8448, 0.7912], ["O", 0.68, 0.8674, 0.851], ["O", 0.1357, 0.1507, 0.9107], ["O", 0.9383, 0.3545, 0.6938], ["O", 0.1477, 0.3166, 0.9644], ["Ti", 0.8468, 0.4786, 0.6739], ["Ti", 0.3457, 0.3958, 0.7323], ["O", 0.9004, 0.5088, 0.9146], ["Ti", 0.6299, 0.0216, 0.7461], ["O", 0.1782, 0.6807, 0.9168], ["Ti", 0.6845, 0.0035, 0.935], ["O", 0.8002, 0.6762, 0.8467], ["O", 0.3463, 0.6874, 0.649], ["Sc", 0.0423, 0.18, 0.8686], ["O", 0.4983, 0.9869, 0.65], ["Sc", 0.8851, 0.5474, 0.8322], ["O", 0.7492, 0.1767, 0.7736], ["O", 0.4393, 0.5467, 0.761], ["O", 0.5074, 0.9371, 0.8131], ["Sc", 0.452, 0.6213, 0.6799], ["O", 0.5031, 0.5264, 0.9628], ["O", 0.8412, 0.036, 0.9165], ["Ti", 0.7106, 0.5122, 0.7261], ["Sc", 0.4988, 0.3296, 0.6763], ["Ti", 0.5163, 0.7841, 0.8296], ["O", 0.1344, 0.1917, 0.6961], ["Ti", 0.2391, 0.4673, 0.7897], ["O", 0.6692, 0.3592, 0.701], ["Ti", 0.521, 0.6572, 0.9345], ["O", 0.6954, 0.3378, 0.9638], ["O", 0.9873, 0.4996, 0.6468], ["O", 0.8354, 0.1709, 0.9638], ["O", 0.5237, 0.0959, 0.8644], ["O", 0.6016, 0.0287, 0.707], ["Ti", 0.0781, 0.5122, 0.8946], ["O", 0.8272, 0.6271, 0.6504], ["Ti", 0.3528, 0.8408, 0.935], ["Ti", 0.839, 0.8694, 0.8335], ["O", 0.6679, 0.4212, 0.763], ["Ti", 0.0026, 0.6891, 0.9377], ["O", 0.8501, 0.2095, 0.8549], ["O", 0.3722, 0.2336, 0.7221], ["O", 0.8554, 0.0516, 0.6955], ["O", 0.161, 0.4104, 0.8706], ["O", 0.2257, 0.8432, 0.7547], ["Ti", 0.631, 0.2629, 0.783], ["O", 0.9011, 0.078, 0.8076], ["O", 0.2288, 0.901, 0.824], ["O", 0.3974, 0.724, 0.8625], ["O", 0.0292, 0.841, 0.9177], ["O", 0.7554, 0.9422, 0.7502], ["O", 0.6356, 0.797, 0.6988], ["O", 0.7105, 0.4083, 0.8708], ["O", 0.8857, 0.5945, 0.7076], ["Ti", 0.135, 0.0407, 0.6806], ["O", 0.1775, 0.833, 0.6487], ["Ti", 0.8189, 0.8767, 0.717], ["O", 0.9591, 0.9733, 0.8609], ["Ti", 0.186, 0.0186, 0.9329], ["O", 0.3082, 0.1425, 0.9628], ["O", 0.2828, 0.9807, 0.6987], ["Ti", 0.0215, 0.1807, 0.938], ["O", 0.4861, 0.4907, 0.6499], ["O", 0.1723, 0.8323, 0.9634], ["O", 0.014, 0.0054, 0.6486], ["O", 0.8245, 0.151, 0.6484], ["O", 0.3646, 0.5737, 0.8187], ["Ti", 0.6084, 0.7302, 0.7631], ["Ti", 0.2949, 0.7295, 0.7427], ["O", 0.0512, 0.3723, 0.8068], ["Ti", 0.3205, 0.0591, 0.7398], ["O", 0.6584, 0.8438, 0.6466], ["Ti", 0.0968, 0.1256, 0.7959], ["O", 0.4988, 0.0986, 0.7546], ["O", 0.7021, 0.1871, 0.9141], ["O", 0.9879, 0.9108, 0.8018], ["O", 0.3717, 0.5546, 0.9094], ["O", 0.3527, 0.6901, 0.9627], ["O", 0.3199, 0.9793, 0.9174], ["O", 0.5335, 0.4967, 0.7079], ["Ti", 0.3544, 0.538, 0.8683], ["O", 0.4864, 0.8241, 0.7561], ["Ti", 0.4198, 0.028, 0.8297], ["Ti", 0.8415, 0.3519, 0.9402], ["O", 0.2055, 0.2986, 0.7686], ["O", 0.2029, 0.0538, 0.7701], ["O", 0.8618, 0.6692, 0.9641]]}, "definitions": "The barrier for holes is the channel's valence edge less the insulator's, and that for electrons is the insulator's conduction edge less the channel's. By our own rule, the glass's valence edge passes over one filled level for every 20 anions, which in oxides usually puts it 0.2 to 0.7 eV under the highest, and with nitrogen can put it further. Its conduction edge passes over up to as many empty levels that are spread over fewer than ten atoms.", "run_times": ["r²SCAN and HSE06 on the channel's crystal (8 atoms): 8 s on 16 vCPUs (Intel Xeon).", "melt, quench and vibrations of the glass with PET-MAD, 6 runs (106 atoms): 1,578 to 1,669 s each on 4 vCPUs (AMD EPYC).", "r²SCAN relaxation of the glass in the DFT code, 6 runs (106 atoms): 140 to 824 s each on 16 vCPUs (AMD EPYC, Intel Xeon).", "levels of the glass in the DFT code, once with HSE06 and twice with dielectric-dependent PBE0, 6 runs (106 atoms): 296 to 1,146 s each on 16 vCPUs (AMD EPYC, Intel Xeon).", "melt and quench of the insulator on the channel with PET-MAD, 10 runs (283 atoms): 790 to 1,764 s each on 16 vCPUs (AMD EPYC, Intel Xeon).", "r²SCAN relaxation of the stack in the DFT code, 10 runs (379 atoms): 223 to 620 s each on 16 vCPUs (AMD EPYC, Intel Xeon)."]}